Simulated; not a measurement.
{"formula": "LiGdCr2O8", "space_group": "I-4m2", "property": "effective masses", "method": {"name": "r²SCAN without spin–orbit coupling or phonons, as the bare bands' conductivity masses, averaged over each edge's carriers at 300 K", "program": "The DFT code and BoltzTraP2 26.3.1", "known_error": "We have no test on magnets or on bands as narrow as its holes', whose masses depend strongly on the functional, and whose real carriers often hop as small polarons."}, "notes": ["A carrier's mass is the harmonic mean over directions.", "The distance to the next band is the least at one k-point, among the states within 0.1 eV of the edge.", "A density-of-states mass is that of one band with both spins which would hold as many carriers.", "Spin–orbit coupling on its heavy atoms can change the masses markedly.", "The moments are held in their order, which a real crystal may have lost at 300 K. Another order, even of nearly the same energy, can halve or double a heavy mass.", "The remaining notes are on the crystal's structure and ground state.", "The gap in r²SCAN is typically 20 to 30% too narrow, by our tests.", "r²SCAN can choose the wrong magnetic order, or give one to a crystal that really has none."], "caution": "The crystal's structure or ground state is in some doubt; see the notes after the results.", "values": {"electron_mass_mₑ": 1.2, "electron_masses_by_direction_mₑ": {"in the ab plane": 1.2, "along c": 1.2}, "electron_density_of_states_mass_mₑ": 0.75, "effective_density_of_conduction_states_at_300_K_per_cm3": 1.6e+19, "conduction_bottom_at": "Γ", "distance_to_the_next_conduction_band_of_its_spin_eV": 0.43, "distance_to_the_conduction_bottom_of_the_other_spin_eV": 0.08, "hole_mass_mₑ": 5.2, "hole_masses_by_direction_mₑ": {"in the ab plane": 4.2, "along c": 9.4}, "hole_density_of_states_mass_mₑ": 5.4, "effective_density_of_valence_states_at_300_K_per_cm3": 3.2e+20, "valence_top_at": "Γ", "distance_to_the_next_valence_band_of_its_spin_eV": 0.04, "distance_to_the_valence_top_of_the_other_spin_eV": 0.01}, "structure": {"cell": {"a": 7.102, "c": 6.196}, "sites": [["Li", "2a", 0, 0, 0], ["Gd", "2c", 0, 0.5, 0.25], ["Cr", "2b", 0, 0, 0.5], ["Cr", "2d", 0, 0.5, 0.75], ["O", "8i", 0.1844, 0, 0.6577], ["O", "8i", 0.3182, 0, 0.0859]], "relaxed_in": "r²SCAN", "starting_structure": "a calculated one, made by putting other elements into a structure from the Materials Project or the Crystallography Open Database and relaxing it with the learned potential PET-OMat"}, "ground_state": {"method": "r²SCAN", "program": "dft", "energy_above_hull_meV_per_atom": 3, "magnetic_order": "ferromagnetic", "kind_of_order_is_decided_in_this_method": false}, "notes_on_the_results": {"notes": ["The remaining notes are on the crystal's structure and ground state.", "The magnetic order is undecided, since the lowest states are too close to rank with confidence."]}, "run_times": {"this_property": ["r²SCAN single point with band energies, 5 runs (12 atoms, 256 k-points, spin-polarised): from 16 s (bands at 40 k-points) to 59 s (bands at 320 k-points) on 16 vCPUs (Intel Xeon), summing to 2.6 min.", "BoltzTraP2, band interpolation and Boltzmann transport (12 atoms, 12 bands, 236 irreducible k-points): 8 s on 4 vCPUs (Intel Xeon).", "Together these used 42 vCPU-minutes."]}}